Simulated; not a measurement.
{"formula": "SrPbU2O8", "space_group": "R-3m", "property": "spin–orbit splittings at the band edges", "method": {"name": "r²SCAN with spin–orbit coupling", "program": "dft", "known_error": "In our tests on 11 semiconductors with no atom heavier than tellurium, r²SCAN's split-off energies were typically 5% under the measured ones (in Carrier and Wei, arXiv:cond-mat/0403409), while its gaps are usually too narrow, and its spin splittings have had only one test against measurement (Sakano et al., arXiv:1205.3005)."}, "notes": ["The bands, and so the gap, were made self-consistent with spin–orbit coupling, with no atom moved.", "The crystal has an inversion, which with time reversal keeps every level twofold, so no band's spins are split.", "Coordinates of k are in the reciprocal axes of the conventional cell.", "The remaining notes are on the crystal's structure and ground state.", "Where empty 5f levels set the gap, that in r²SCAN can be far narrower than a hybrid functional's, and we haven't tested it against measurement.", "With spin–orbit coupling a gap in r²SCAN is usually too narrow, so it needn't be nearer the real one than the gap without."], "values": {"r²SCAN_gap_without_the_coupling_eV": 1.98, "r²SCAN_gap_with_the_coupling_eV": 1.78, "valence_top_at": "near k = (0.33, 0.33, 0.25)", "conduction_bottom_at": "zone-boundary point k = (0.5, 0, 0.5)", "valence_spin_splitting_meV": 0, "valence_spin_splitting_coefficient_α_eV_Å": 0, "conduction_spin_splitting_meV": 0, "conduction_spin_splitting_coefficient_α_eV_Å": 0}, "structure": {"cell": {"a": 3.919, "c": 37.612}, "sites": [["Sr", "3a", 0, 0, 0], ["Pb", "3b", 0, 0, 0.5], ["U", "6c", 0, 0, 0.251], ["O", "6c", 0, 0, 0.0692], ["O", "6c", 0, 0, 0.1983], ["O", "6c", 0, 0, 0.3035], ["O", "6c", 0, 0, 0.4287]], "relaxed_in": "r²SCAN", "starting_structure": "a calculated one, made by putting other elements into a structure from the Materials Project or the Crystallography Open Database and relaxing it with the learned potential PET-OMat"}, "ground_state": {"method": "r²SCAN", "program": "dft", "energy_above_hull_meV_per_atom": 9, "magnetic_order": "none"}, "notes_on_the_results": {"notes": ["Without the coupling, neither edge is a threefold level that lies clear of the other bands, so no split-off energy is given."]}, "run_times": {"this_property": ["r²SCAN+SOC single point with band energies (12 atoms, 64 k-points, with a search for the band edges over many further k-points): 21 s on 16 vCPUs (Intel Xeon)."]}}